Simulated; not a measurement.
{"formula": "DyAsSe", "space_group": "Pnma", "property": "lattice thermal conductivity", "of": {"temperature_K": 600}, "method": {"name": "the phonons' Boltzmann equation with three-phonon, four-phonon and isotope scattering but none by electrons, and wave-like tunnelling between branches, on forces from r²SCAN", "program": "Our DFT code, phono3py 4.13 and FourPhonon 1.3, with our own scripts for the force constants", "known_error": "In our test of r²SCAN near 300 K on 44 crystals that are bonded in three dimensions, it lay typically 13% above single crystals' measured values and 50% above polycrystals', and one in ten was off by a factor of 2. None of those was a metal or a magnet, or held hydrogen."}, "notes": ["The crystal is taken as perfectly ordered, and any mixing of its elements on one kind of site, as in a solid solution, would usually lower the conductivity, and greatly if their masses differ widely.", "The conductivity is a mean over directions, for the perfect lattice as it is at 0 K, whether or not that survives to this temperature.", "The force constants were fitted to the forces in 118 randomly displaced supercells, without the long-range forces of Born charges, which need a gap.", "In r²SCAN the crystal has no gap, or one of under 0.1 eV. Heat that electrons carry, which is most of a good metal's, is left out, and so is their scattering of phonons. In our test, InAs, InSb and black phosphorus, whose calculated gaps are under 0.1 eV, came within 13% of their measured conductivities. Cu, TiC and θ-TaN came within 15% of the lattice's part in published calculations that have that scattering, but W was 4 times as high. Al was about 2 to 3.5 times as high as published even without it. TiN, HfN, TaC and NbC, which were checked for their high values, were 4 to 9 times as high as published lattice parts.", "The strongest bonds set the cubic forces' share, which says little of a loosely held atom.", "The carriers' medians are weighted by the heat that each mode carries, and that of the free path needn't be the product of the other two. These medians follow whichever modes still carry the heat, so more scattering can raise them.", "The carriers' speed along a direction is only its part that way, and the figures that name no direction are of the mean.", "Branches are counted from the lowest at each wavevector.", "The phonons' mesh has 675 wavevectors, and a listed mode's share of the heat is that of all its equivalent wavevectors together. The modes nearest Γ also stand for the longer waves that the mesh misses, so their shares, and those of the lowest frequencies, depend on the mesh.", "Tunnelling between branches is in the conductivity, and is left out of the shares of the heat and of the medians.", "The 4f levels of Dy, which scatter phonons and hold heat in a real crystal, are left out.", "The heat capacity and the diffusivity too are the vibrations' alone.", "The supercells' electrons are smeared by 0.2 eV, which weakens any anomaly that comes from the Fermi surface.", "Wavevectors q are in the reciprocal axes of the conventional cell.", "Our tests of these vibrations against measurement had no crystal with a partly filled 4f shell in the core.", "The remaining notes are on the crystal's structure and ground state.", "Dy is calculated as trivalent, with its 4f electrons held in the core, so their moment and levels are left out. Its PAW file is pslibrary's, regenerated with an added f projector that was set by agreement with VASP."], "caution": "Some of these results are doubtful; see the notes after them.", "structure": {"cell": {"a": 17.468, "b": 3.886, "c": 3.929}, "sites": [["Dy", "4c", 0.1397, 0.25, 0.234], ["As", "4c", 0.0018, 0.25, 0.7123], ["Se", "4c", 0.3125, 0.25, 0.2364]], "relaxed_in": "r²SCAN", "starting_structure": "a calculated one from the Materials Project"}, "values": {"conductivity_W_per_m_K": 2.8, "conductivity_by_axis_W_per_m_K": {"a": 1.4, "b": 3.7, "c": 3.2}, "isotopically_pure_conductivity_W_per_m_K": 2.8, "conductivity_in_100_nm_grains_W_per_m_K": 2.4, "conductivity_by_axis_within_one_100_nm_grain_W_per_m_K": {"a": 1.1, "b": 3.3, "c": 2.8}, "frequency_below_which_heat_is_carried_in_100_nm_grains_cm-1": {"50%": 81, "90%": 147}, "percent_of_heat_by_the_lowest_three_branches_in_100_nm_grains": 29, "lattice_thermal_diffusivity_mm2_per_s": 1.5, "isochoric_heat_capacity_MJ_per_m3_K": 1.85, "heat_carriers": {"median_free_path_nm": 8.6, "median_speed_km_per_s": 2.0, "median_lifetime_ps": 4.5, "percent_of_heat_capacity_that_carries_half_the_heat": 4.6}, "heat_carriers_along_the_best_direction": {"median_speed_km_per_s": 1.6, "median_lifetime_ps": 4.3, "percent_of_heat_capacity_that_carries_half_the_heat": 3.4}, "heat_carriers_along_the_worst_direction": {"median_speed_km_per_s": 1.6, "median_lifetime_ps": 5.9, "percent_of_heat_capacity_that_carries_half_the_heat": 0.59}, "frequency_below_which_heat_is_carried_cm-1": {"50%": 76, "90%": 140}, "percent_of_heat_by_frequency_cm-1": {"0 to 40": 23, "40 to 60": 14, "60 to 80": 17, "80 to 100": 14, "100 to 120": 16, "120 to 140": 6, "140 to 160": 3, "160 to 180": 3, "over 180": 4}, "percent_of_heat_by_branch": {"1": 11, "2": 11, "3": 12, "4": 5, "5": 10, "6": 4, "7 to 36": 47}, "modes_that_carry_the_most_heat": [{"branch": 3, "at": "q = (0, 1/15, 0)", "equivalent_wavevectors": 2, "frequency_cm-1": 26, "speed_km_per_s": 4.5, "lifetime_ps": 23, "percent_of_heat": 1.5}, {"branch": 5, "at": "q = (1/3, 1/15, 1/15)", "equivalent_wavevectors": 8, "frequency_cm-1": 44, "speed_km_per_s": 4.2, "lifetime_ps": 8.0, "percent_of_heat": 1.5}, {"branch": 3, "at": "q = (0, 0, 1/15)", "equivalent_wavevectors": 2, "frequency_cm-1": 24, "speed_km_per_s": 4.3, "lifetime_ps": 26, "percent_of_heat": 1.4}, {"branch": 5, "at": "q = (1/3, 1/15, 0)", "equivalent_wavevectors": 4, "frequency_cm-1": 36, "speed_km_per_s": 4.1, "lifetime_ps": 12, "percent_of_heat": 1.2}, {"branch": 5, "at": "q = (1/3, 0, 1/15)", "equivalent_wavevectors": 4, "frequency_cm-1": 35, "speed_km_per_s": 3.9, "lifetime_ps": 13, "percent_of_heat": 1.2}, {"branch": 3, "at": "q = (1/3, 0, 0)", "equivalent_wavevectors": 2, "frequency_cm-1": 27, "speed_km_per_s": 4.0, "lifetime_ps": 18, "percent_of_heat": 1.2}, {"branch": 3, "at": "q = (0, 1/15, 1/15)", "equivalent_wavevectors": 4, "frequency_cm-1": 38, "speed_km_per_s": 4.6, "lifetime_ps": 9.7, "percent_of_heat": 1.1}, {"branch": 1, "at": "q = (1/3, 1/15, 1/15)", "equivalent_wavevectors": 8, "frequency_cm-1": 25, "speed_km_per_s": 2.4, "lifetime_ps": 17, "percent_of_heat": 1.0}], "heat_capacity_weighted_anharmonic_linewidth_percent_of_frequency": 1.7, "cubic_forces_at_classical_thermal_displacements_percent_of_harmonic": 24, "four_phonon_percent_of_heat_carrying_phonons_scattering": 14, "tunnelling_percent_of_conductivity": 6}, "ground_state": {"method": "r²SCAN", "program": "our DFT code", "energy_above_hull_meV_per_atom": 0, "magnetic_order_without_4f_moments": "none"}, "notes_on_the_results": {"notes": ["The conductivity would be 22% higher without four-phonon scattering, and 3% lower in the relaxation-time approximation.", "Our own correction for the longest sound waves, which phono3py's mesh samples poorly, gives 7% of the conductivity.", "The grains' walls are taken to scatter every phonon. The conductivity in grains includes 0.16 W/(m K) of tunnelling, which was calculated again with the walls' scattering added to the modes' widths. The values by axis within one grain include tunnelling.", "Tunnelling isn't calculated again for the mean values without four-phonon scattering and with one isotope of each element, but is held at 0.16 W/(m K).", "By the fitted force constants, the lowest optical mode at Γ is 39 cm⁻¹, moving the atoms mostly along b, with 67% of its kinetic energy on Dy and 33% on Se; and the lowest mode of the waves that double the cell, at q = (1/2, 0, 0), is 22 cm⁻¹, moving the atoms mostly along b, with 53% of its kinetic energy on Dy, 25% on Se and 22% on As. Under 40 cm⁻¹ the fit can be off by tens of cm⁻¹, and can hide a weak instability. A mode can be low because its atoms are heavy, so these shares needn't show which atom is held most loosely.", "A separate calculation of its harmonic spectrum, by frozen waves, found no imaginary mode at its own wavevectors.", "The remaining notes are on the crystal's structure and ground state.", "The ground state's bands, in r²SCAN, touch or overlap only slightly, and that functional can close a real gap."]}, "run_times": {"this_property": ["Drawing of randomly displaced supercells: 1 s on 4 vCPUs (AMD EPYC).", "Our DFT code, r²SCAN single point, 122 runs: from 27 s (36 atoms, 30 k-points) to 2.4 min (48 atoms, 56 k-points) on 16 vCPUs, summing to 2.5 h.", "phono3py and FourPhonon, phonon Boltzmann transport with three-phonon scattering and randomly sampled four-phonon processes, after a fit of force constants to given forces (12 atoms, 675 three-phonon q-points): 4.6 min on 16 vCPUs (AMD EPYC).", "Together these used 41 vCPU-hours."]}}